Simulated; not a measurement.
{"formula": "LiAlGe", "space_group": "F-43m", "property": "point defect", "of": {"defect": "Mg on Al's site"}, "method": {"name": "r²SCAN supercell at one k-point, searched from several starting structures in PBEsol, corrected for its size, and set against HSE06's band edges", "program": "VASP 6.6.1, with our DFT code for the band edges and the permittivity, and pydefect 0.10.1 for the correction", "known_error": "Twenty-four acceptors' levels were 0.26 eV from measured ones on average, and mostly too deep; formation energies were 0.5 eV off for Schottky and Frenkel pairs, nearly all in halides, and a like calculation of neutral oxygen vacancies was 0.8 eV off."}, "notes": ["Charges from +1 to −1 were calculated, in a supercell of 48 atoms whose images lie 10.3 Å apart. There, at one mean-value k-point, away from Γ, VASP relaxed eight defect structures with PBEsol, and then, with r²SCAN, the best at each charge that the defect held. A relaxation stops, often at its first step in the second functional, once it is predicted to gain under 4 meV more in the first or 8 meV in the second, and that gain is counted. One that runs out of steps may have up to 50 meV left. The size correction (after Kumagai and Oba) uses a static permittivity of 16.9.", "Only the nearest neighbours are listed, so longer bonds may be left out."], "caution": "The crystal's structure or ground state is in some doubt; see the notes after the results.", "structure": {"cell": {"a": 5.968}, "sites": [["Li", "4a", 0, 0, 0], ["Al", "4b", 0.5, 0.5, 0.5], ["Ge", "4c", 0.25, 0.25, 0.25]], "relaxed_in": "r²SCAN", "starting_structure": "a measured one from the Crystallography Open Database"}, "values": {"host_band_gap_eV": 0.42, "stable_charges": [0, -1], "transition_levels": [{"charges": "0/-1", "above_valence_band_eV": 0.02, "below_conduction_band_eV": 0.4, "kind": "shallow acceptor"}], "formation_energy_with_fermi_level_at_valence_band_top_eV": {"0": 0.26, "-1": 0.28}, "formation_energy_with_fermi_level_in_mid_gap_eV": 0.07, "growth_for_these_energies": {"favours_the_defect": "most", "chemical_potentials_from_elements_at_0_K_eV": {"Mg": -0.49, "Al": -0.47}, "in_equilibrium_with": ["solid Li₉Ge₄ (structure by analogy)", "solid LiGe from the Materials Project", "solid Mg₂Ge from the Materials Project"]}}, "ground_state": {"method": "r²SCAN", "program": "our DFT code", "energy_above_hull_meV_per_atom": 0, "magnetic_order": "none"}, "notes_on_the_results": {"notes": ["Aligned by the mean electrostatic potential, HSE06's valence-band top lies 0.14 eV below r²SCAN's, and its conduction-band bottom level with r²SCAN's, whose gap is 0.28 eV with the supercell's settings. Unless it is said below, a deep level stays put while those edges move, so its depth changes by that edge's shift.", "The level (0/−1) is shallow: no deeper state of its hole was found by a search that began in PBEsol, and a hydrogen-like model with a calculated band mass of 0.41 free-electron masses binds it by roughly 0.02 eV.", "At a charge of −1, it has 4 Ge at 2.66 Å and 6 Li at 2.96 Å, where Al had 4 Ge at 2.58 Å and 6 Li at 2.98 Å.", "With the Fermi level less than 0.14 eV below the conduction-band bottom its energy is below zero, so it would form until it had pushed the Fermi level back.", "The remaining notes are on the crystal's structure and ground state.", "Learned potentials relaxed some other structures of this formula and put them higher, and DFT didn't calculate them, so one may still be lower.", "In r²SCAN, a gap as narrow as this crystal's is often half the real one, or less."]}, "run_times": {"this_property": ["Our DFT code, r²SCAN single point (3 atoms, 6×6×6 k-mesh): 4 s on 4 vCPUs (AMD EPYC).", "Our DFT code, HSE06 single point with band energies (3 atoms, 7×7×7 k-mesh, bands at 2 k-points): 19 s on 16 vCPUs (AMD EPYC).", "Our DFT code, r²SCAN single point with band energies (3 atoms, 7×7×7 k-mesh, bands at 4 k-points): 5 s on 4 vCPUs (AMD EPYC).", "Our DFT code, r²SCAN DFPT Γ-point phonons, permittivity and Born charges with their ground state (3 atoms, 7×7×7 k-mesh, 10×10×10 k-mesh for the density and further k-points of its own for the field's response): 20 s on 4 vCPUs (AMD EPYC).", "pydefect, finite-size charge corrections, 7 runs: 2 s each on 4 vCPUs, summing to 14 s.", "Its runs, timed or not, include those on the perfect crystal, and any on an element, but not those behind its hull of competing phases."]}}